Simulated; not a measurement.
{"formula": "C16H13N3O4S2", "space_group": "P-1", "property": "band gap", "method": {"name": "HSE06, without phonons or spin–orbit coupling, but for the values that name the coupling", "program": "dft", "known_error": ""}, "notes": ["Coordinates of k are in the reciprocal axes of the conventional cell."], "structure": {"cell": {"a": 8.064, "b": 8.107, "c": 12.868, "alpha": 98.53, "beta": 108.32, "gamma": 100.8}, "sites": [["C", "2i", 0.0097, 0.3995, 0.2818], ["C", "2i", 0.1546, 0.7517, 0.7715], ["C", "2i", 0.2157, 0.2521, 0.2239], ["C", "2i", 0.2265, 0.4869, 0.1056], ["C", "2i", 0.2353, 0.3263, 0.1291], ["C", "2i", 0.2411, 0.3029, 0.4162], ["C", "2i", 0.2496, 0.5194, 0.007], ["C", "2i", 0.272, 0.2061, 0.0554], ["C", "2i", 0.2717, 0.8186, 0.4092], ["C", "2i", 0.2832, 0.3961, 0.9341], ["C", "2i", 0.2839, 0.7727, 0.5111], ["C", "2i", 0.297, 0.2359, 0.9582], ["C", "2i", 0.4104, 0.8149, 0.3669], ["C", "2i", 0.4203, 0.2664, 0.4636], ["C", "2i", 0.4403, 0.2303, 0.5686], ["C", "2i", 0.4375, 0.7309, 0.576], ["H", "2i", 0.0089, 0.4741, 0.3591], ["H", "2i", 0.0168, 0.4854, 0.2251], ["H", "2i", 0.1553, 0.8219, 0.8509], ["H", "2i", 0.1597, 0.8414, 0.7166], ["H", "2i", 0.153, 0.857, 0.3628], ["H", "2i", 0.1722, 0.772, 0.5408], ["H", "2i", 0.2024, 0.586, 0.1611], ["H", "2i", 0.2418, 0.6439, 0.988], ["H", "2i", 0.2761, 0.7042, 0.7885], ["H", "2i", 0.3013, 0.4244, 0.8581], ["H", "2i", 0.3275, 0.1408, 0.9032], ["H", "2i", 0.4046, 0.8491, 0.2878], ["H", "2i", 0.4427, 0.6965, 0.6547], ["O", "2i", 0.1338, 0.8752, 0.042], ["O", "2i", 0.1471, 0.1159, 0.6187], ["O", "2i", 0.3096, 0.4215, 0.6895], ["O", "2i", 0.4582, 0.9946, 0.1475], ["N", "2i", 0.1455, 0.3085, 0.4808], ["N", "2i", 0.18, 0.3412, 0.3124], ["N", "2i", 0.2311, 0.0957, 0.2229], ["S", "2i", 0.2532, 0.2665, 0.6025], ["S", "2i", 0.2788, 0.0208, 0.1111]], "relaxed_in": "r²SCAN+rVV10", "starting_structure": "a measured one from the Crystallography Open Database"}, "values": {"band_gap_eV": 3.68, "gap_type": "indirect, but nearly direct", "valence_top_at": "zone-boundary point k = (0, 0.5, 0)", "conduction_bottom_at": "Γ", "least_direct_gap_eV": 3.7, "least_direct_gap_at": "zone-boundary point k = (0, 0.5, 0)", "band_gap_with_spin_orbit_eV": 3.68}, "ground_state": {"method": "r²SCAN+rVV10", "program": "dft", "energy_above_hull_meV_per_atom": 284, "band_gap_eV": 2.87, "magnetic_order": "none"}, "notes_on_the_results": {"notes": ["Spin–orbit coupling doesn't change the gap in r²SCAN on this structure, and so is taken not to change HSE06's."]}, "run_times": {"this_property": ["HSE06 single point with band energies (76 atoms, 12 k-points, bands at 5 k-points): 63 s on 32 vCPUs (Intel Xeon).", "r²SCAN single point, 2 runs (76 atoms): 8 s (18 k-points) and 20 s (72 k-points) on 16 vCPUs (AMD EPYC).", "r²SCAN single point with band energies, 3 runs (76 atoms, 18 k-points): from 24 s to 50 s (both of those: bands at 30 k-points) on 16 vCPUs, summing to 2.0 min.", "r²SCAN+SOC single point with band energies (76 atoms, 18 k-points, with a search for the band edges over many further k-points): 31 s on 16 vCPUs (AMD EPYC).", "Together these used 82 vCPU-minutes.", "Of these, the runs added for a study of the band edges with spin–orbit coupling (methods run: r²SCAN, r²SCAN+SOC) used 48 vCPU-minutes.", "A calculation may also rest on runs that weren't added for it."]}}